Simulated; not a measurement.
{"formula": "CrSn2", "space_group": "Fddd", "property": "surface energy and work function", "of": {"face": "(0 0 1)", "terminations": ["Sn, with Sn at 0.10 Å beneath it as cut", "Sn, with Cr at 0.73 Å beneath it as cut"]}, "method": {"name": "r²SCAN on a slab", "program": "dft", "known_error": "In our r²SCAN tests on four faces of Fe and Ni, work functions were 0.25 to 1.0 eV too low, and Fe's mean surface energy matched measurement; other magnets' are untested."}, "notes": ["The slab was started in the crystal's magnetic order, and no other was tried at the face.", "The surface stress is rough: in our test on one face of a metal, it went from 0.8 to 1.9 N/m with the mesh and the thickness.", "The moments are sizes, for each element's outermost atoms, however deep those lie. Each is within a sphere whose radius is about 0.4 of its atom's shortest bond, so a change in that bond at the face changes the value by that alone.", "The cut breaks 29.0 Sn–Sn (3.13 to 3.64 Å) and 14.5 Cr–Sn (2.80 to 2.94 Å) bonds per nm², for the two new faces together.", "The slab's two sides differ, so its energy and stress are their means, and any pair of numbers is in the order of the terminations.", "The slab is bare and stoichiometric. A learned potential (PET-OMat) chose its cut and starting positions, from which r²SCAN relaxed it, with its middle held. A reconstruction may have been missed, and no other thickness was tried.", "The values leave out spin–orbit coupling.", "The remaining notes are on the crystal's structure and ground state.", "A real form can lie above another if it is made at high pressure or temperature. DFT can also misrank two forms, as r²SCAN puts rutile above anatase, and hcp Co above bcc.", "r²SCAN puts the magnetic metals Cr, Fe and Co too low in energy beside many of their compounds, so one that has been made can seem unstable, most of all where that element is among its competing phases. r²SCAN puts grey tin, the reference for Sn, about 0.1 eV per atom too far below white tin, the metal (against the real difference in Mehl et al., arXiv:2010.07168). So a metal's formation energy can be about 0.1 eV too high for each Sn atom, as our fit to measured intermetallics also finds, with a wide scatter. That changes its energy above the hull only where elemental Sn is a competing phase.", "r²SCAN can give a metal moments that are too large, or that the real one lacks, and can choose the wrong order.", "r²SCAN's large moments on Cr made several metals' volumes over 5% too large in our tests."], "caution": "The crystal's structure or ground state is in some doubt; see the notes after the results.", "structure": {"origin_choice": 2, "cell": {"a": 5.62, "b": 9.803, "c": 18.782}, "sites": [["Cr", "16g", 0.125, 0.125, 0.2527], ["Sn", "16f", 0.125, 0.2907, 0.125], ["Sn", "16g", 0.125, 0.125, 0.5418]], "relaxed_in": "r²SCAN", "starting_structure": "a measured one from the Crystallography Open Database", "slab": {"atoms": 48, "thickness_A": 18.8, "surface_cell": {"a": 5.62, "b": 9.8, "gamma": 90.0}}}, "values": {"mean_surface_energy_J_per_m2": 0.62, "work_function_eV": [4.38, 4.17], "mean_tensile_surface_stress_averaged_over_directions_N_per_m": 0.8, "outer_atoms_move_out_from_slab_middle_A": [{"Sn": 0.03}, {"Sn": -0.06}], "moment_within_spheres_of_topmost_atoms_μB": [{"Cr": 3.34}, {"Cr": 3.55}], "their_moment_within_spheres_in_the_crystal_μB": [{"Cr": 3.29}, {"Cr": 3.29}]}, "ground_state": {"method": "r²SCAN", "program": "dft", "energy_above_hull_meV_per_atom": 119, "magnetic_order": "antiferromagnetic"}, "notes_on_the_results": {"notes": ["The remaining notes are on the crystal's structure and ground state.", "Its volume ends 10% larger than in the measured structure from which it began, which is beyond the usual error.", "Another structure of this formula, one built by analogy in space group I4/mcm, lies 41 meV per atom below the crystal.", "In its magnetic order, a distortion strains the crystal by up to 0.9% and shifts atoms by up to 0.09 Å, which is averaged out in the structure that is given."]}, "run_times": {"this_property": ["The learned potential PET-OMat, first guess at the structure, which DFT may not use (24 atoms): 10 s on 4 vCPUs (Intel Xeon).", "The learned potential PET-OMat, screening and relaxations of candidate slabs, 4 runs: from 12 s (at most 100 atoms) to 4.4 min (at most 96 atoms, 11 faces) on 16 vCPUs (AMD EPYC), summing to 6.9 min.", "r²SCAN relaxation in a fixed cell, 4 runs (spin-polarised, cell with vacuum): from 34 min (48 atoms, 28 k-points, 5 steps) to 4.5 h (72 atoms, 14 k-points, 5 steps) on 16 vCPUs (AMD EPYC), summing to 6.9 h.", "r²SCAN single point, 4 runs (spin-polarised, cell with vacuum): from 13 min to 23 min (both of those: 72 atoms, 30 k-points) on 32 vCPUs, summing to 65 min.", "r²SCAN single point, 3 runs (24 atoms, spin-polarised): from 6.9 min (420 k-points) to 15 min (480 k-points) on 16 vCPUs (AMD EPYC), summing to 31 min.", "Together these used 154 vCPU-hours.", "These runs were for 4 cuts of its faces together."]}}